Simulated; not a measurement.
{"formula": "Sc2TiAl", "space_group": "P4/mmm", "property": "magnetic ground state among collinear orders", "method": {"name": "r²SCAN", "program": "dft", "known_error": "On metals with no moment on V to Ni or in an f shell in our tests, it told rightly whether a magnet has a net moment or is an antiferromagnet in 4 of 7, gave moments to 7 of 18 that have no magnetic order, and made weak magnets' moments several times too large. Its competing phases and elements may have used any of our builds. Put on one zero, their energies agreed within 0.13 meV per atom in nine of ten, but about one magnetic run in fifty ended in another state."}, "notes": ["The moments are spins alone, and a site's is that within a sphere whose radius is about 0.4 of its atom's shortest bond.", "The polarisation is averaged over about 0.1 eV.", "r²SCAN can give a metal moments that are too large, or that the real one lacks, and can choose the wrong order."], "caution": "Some of these results are doubtful; see the notes after them.", "values": {"magnetic_order": "ferromagnetic", "kind_of_order_is_decided_in_this_method": false, "net_moment_μB_per_formula_unit": 2.52, "magnetisation_T": 0.36, "site_moments_μB": {"Sc": 0.32, "Ti": 1.35, "Al": -0.08}, "spin_polarisation_at_fermi_level_percent": 15, "list_of_orders": [{"order": "parallel spins", "energy_meV_per_magnetic_atom": 0}, {"order": "spins opposed in all of the Ti–Ti pairs at 4.24 Å and none at 4.37 Å", "energy_meV_per_magnetic_atom": 5.0}, {"order": "spins opposed in none of the Ti–Ti pairs at 4.24 Å and 1/4 at 4.37 Å", "energy_meV_per_magnetic_atom": 24}, {"order": "spins opposed in none of the Ti–Ti pairs at 4.24 Å and half at 4.37 Å", "energy_meV_per_magnetic_atom": 50}]}, "structure": {"cell": {"a": 4.372, "c": 4.24}, "sites": [["Sc", "2e", 0, 0.5, 0.5], ["Ti", "1a", 0, 0, 0], ["Al", "1c", 0.5, 0.5, 0]], "relaxed_in": "r²SCAN", "starting_structure": "a calculated one from the Alexandria database"}, "ground_state": {"method": "r²SCAN", "program": "dft", "energy_above_hull_meV_per_atom": 59}, "notes_on_the_results": {"notes": ["By their coarse meshes of k-points, the list's energies can be several meV off.", "The magnetic order is undecided, since the lowest states are too close to rank with confidence. One of them has opposed spins and no net moment, and the values are for another.", "This is the lowest state found from nine collinear starts. The list's distances and energies, per Ti, are from rougher runs with fewer k-points, on the structure relaxed from parallel spins. With the two compared states relaxed and with the full k-points, the best other state lies 1.8 meV per Ti higher. The list leaves out further states, from +53 up."]}}